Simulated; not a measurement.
{"material": "amorphous HfO₂ on monolayer MoTe₂", "family": "amorphous insulators on monolayer channels", "design": {"channel": "MoTe2", "host": "Hf", "guest": null, "share": 0.3, "nitrogen": 0}, "what": "one periodic stack of amorphous HfO₂ and monolayer MoTe₂, with two interfaces", "formula": "Hf45Mo12H8O94Te24", "method": "A stack is periodic, with one perfect trigonal prismatic sheet of 12 formula units between the two faces of a film of the insulator. The film was melted and quenched alone by the learned potential PET-MAD, with every mass set to 25 u, and four hydrogens on each face, which extra anions balance (two H₂O in an oxide). Restraints kept it within 21 Å, the anions apart, and each hydrogen on an anion near its face. That potential, with D3's dispersion, laid the sheet on the film and set the stack's height. Then r²SCAN+rVV10 relaxed its atoms for up to about eight steps at Γ, and r²SCAN at one other k-point lined up the sheet and the film's middle by the potentials at their atoms. The insulator's edges are medians over 6 cells of the glass alone, which PET-MAD quenched and r²SCAN relaxed. They are from PBE0 with 1/ε∞ of exact exchange, in one snapshot of PET-MAD's zero-point and 300 K vibrations. The sheet is cut from the 2H crystal, as r²SCAN+rVV10 relaxes that. Its edges are the free sheet's in HSE06, each moved as spin–orbit coupling moves r²SCAN's. The code is our DFT code, but for the crystal, the spin–orbit shifts and the glass's ε∞, which are VASP's.", "check_against_measurements": {"summary": "This method failed its check, against 20 barriers for holes by photoemission on MoS₂ and WS₂ of one or more layers. A change of insulator was 1.31 eV off (root mean square), where 0.5 was allowed and predicting no change gives 1.28. The values were 1.0 eV off, and the worst, one each of TiO₂ and ZnO, 2.5 eV. Three changes of channel on silica were 0.95 eV off, against 0.57. Six conduction edges by internal photoemission were from 0.4 eV too low to 1.4 eV too high. These figures are from before hydrogen was tethered to the anions in the melt. The channel's gap, which the barrier for electrons subtracts, is unchecked, as are the density, the permittivity and the bonds.", "properties": {}}, "caveats": ["The barriers rest on the dipoles of the film's faces, which the potential and the assumed amount of hydrogen set, and the standard errors leave that out. The potential feels no long-range field, and nothing keeps a film unpolarised. So a stack's barriers are for the film's middle, between faces whose own can differ by 2 eV. An insulator that is grown on a sheet may meet it quite differently, and its screening of the sheet's gap isn't included.", "A stack has a gap if r²SCAN gives it over 0.3 eV at its one k-point. The others are averaged in, and the mean is unsound if they are the majority.", "By our own rule, a cell is partly crystallised if its cations' strongest Bragg peak is over half a perfect crystal's. Glassy ones have 0.15 to 0.4 of it, and some lie between.", "The hybrid's gaps of these glasses can miss those of real films by about 2 eV either way. Silica's is 9.9 eV against a measured 8.9 (Afanas'ev and Stesmans, 2000).", "The quick quench leaves defects in some films, such as molecules of water, or silicon with under four anions."], "this_stack": {"electron_barrier_ev": 1.595, "hole_barrier_ev": 3.264, "r2scan_gap_at_one_k_point_ev": 1.521}, "mean_of_all_stacks": {"electron_barrier_ev": 1.716, "hole_barrier_ev": 3.143, "percent_with_a_gap": 100.0}, "partly_crystallised": false, "strongest_bragg_peak_of_the_cations": 0.191, "closest_pair_across_without_hydrogen": {"atoms": "Te–O", "angstrom": 3.04}, "hydrogens_on_no_anion": 0, "quench_ps": 13.8, "structure_from_learned_potential": {"lattice_angstrom": [[12.271, 0.0, 0.0], [-6.135, 10.627, 0.0], [0.0, 0.0, 24.005]], "sites_fractional": [["Mo", 0.1972, 0.6935, 0.0795], ["Te", 0.8637, 0.3595, 0.0054], ["Te", 0.8646, 0.359, 0.1559], ["Mo", 0.3639, 0.0264, 0.08], ["Te", 0.0298, 0.6922, 0.0048], ["Te", 0.0324, 0.6946, 0.155], ["Mo", 0.1975, 0.1934, 0.08], ["Te", 0.8644, 0.8617, 0.0058], ["Te", 0.8667, 0.8622, 0.1548], ["Mo", 0.3636, 0.5267, 0.08], ["Te", 0.0315, 0.1937, 0.0049], ["Te", 0.0314, 0.1941, 0.1553], ["Mo", 0.5305, 0.8602, 0.0797], ["Te", 0.1968, 0.5258, 0.0049], ["Te", 0.1967, 0.527, 0.1547], ["Mo", 0.5306, 0.3594, 0.0816], ["Te", 0.1977, 0.027, 0.0045], ["Te", 0.1974, 0.0265, 0.1545], ["Mo", 0.6982, 0.6954, 0.0813], ["Te", 0.3656, 0.3608, 0.0059], ["Te", 0.363, 0.3602, 0.1553], ["Mo", 0.8656, 0.0283, 0.0805], ["Te", 0.5312, 0.6928, 0.0052], ["Te", 0.5293, 0.6937, 0.1545], ["Mo", 0.6978, 0.1934, 0.0808], ["Te", 0.3642, 0.8603, 0.0046], ["Te", 0.3636, 0.8595, 0.1543], ["Mo", 0.8664, 0.5266, 0.0815], ["Te", 0.5307, 0.1936, 0.0059], ["Te", 0.5305, 0.1919, 0.1555], ["Mo", 0.0315, 0.8603, 0.0797], ["Te", 0.6995, 0.5274, 0.0091], ["Te", 0.6986, 0.5275, 0.1558], ["Mo", 0.0305, 0.3596, 0.0802], ["Te", 0.6987, 0.027, 0.006], ["Te", 0.6972, 0.026, 0.1552], ["Hf", 0.3514, 0.8734, 0.5783], ["Hf", 0.5007, 0.0755, 0.8214], ["O", 0.4143, 0.1093, 0.4126], ["O", 0.6482, 0.2311, 0.4821], ["Hf", 0.9844, 0.9137, 0.4246], ["Hf", 0.6927, 0.6045, 0.8119], ["Hf", 0.8115, 0.1561, 0.836], ["O", 0.1028, 0.4015, 0.6328], ["Hf", 0.5189, 0.7622, 0.6475], ["O", 0.9973, 0.4518, 0.729], ["Hf", 0.2863, 0.4117, 0.634], ["Hf", 0.7638, 0.0784, 0.7076], ["O", 0.8896, 0.9881, 0.7048], ["O", 0.2501, 0.5128, 0.6997], ["O", 0.944, 0.9229, 0.5118], ["O", 0.7798, 0.3624, 0.5869], ["O", 0.3193, 0.7865, 0.4992], ["O", 0.9044, 0.0236, 0.4221], ["Hf", 0.3516, 0.5234, 0.7711], ["O", 0.6344, 0.4177, 0.7812], ["O", 0.4833, 0.231, 0.6934], ["O", 0.9136, 0.1893, 0.7623], ["Hf", 0.4955, 0.068, 0.6873], ["Hf", 0.1093, 0.3327, 0.496], ["O", 0.3859, 0.9716, 0.7505], ["O", 0.3837, 0.2642, 0.4994], ["O", 0.2177, 0.0279, 0.6801], ["O", 0.6476, 0.0978, 0.8806], ["Hf", 0.35, 0.4737, 0.4108], ["O", 0.9379, 0.2357, 0.4502], ["O", 0.1233, 0.87, 0.7739], ["O", 0.3389, 0.2804, 0.6219], ["O", 0.821, 0.9879, 0.5826], ["Hf", 0.3419, 0.1569, 0.5695], ["O", 0.1456, 0.0707, 0.5777], ["O", 0.2147, 0.5181, 0.4644], ["O", 0.7395, 0.4742, 0.4974], ["Hf", 0.3184, 0.2072, 0.4224], ["O", 0.1897, 0.7299, 0.7185], ["O", 0.8238, 0.7191, 0.4395], ["Hf", 0.9252, 0.3284, 0.5972], ["Hf", 0.1534, 0.5867, 0.3939], ["Hf", 0.3358, 0.6165, 0.5356], ["Hf", 0.9977, 0.7694, 0.8344], ["O", 0.3051, 0.222, 0.8851], ["O", 0.2901, 0.5581, 0.3625], ["O", 0.9314, 0.1097, 0.8633], ["O", 0.7972, 0.1868, 0.5404], ["O", 0.6255, 0.9017, 0.7056], ["O", 0.2606, 0.4232, 0.5496], ["O", 0.9747, 0.2519, 0.3255], ["Hf", 0.5866, 0.119, 0.4138], ["O", 0.9106, 0.1916, 0.6546], ["O", 0.6223, 0.733, 0.8376], ["O", 0.4338, 0.8766, 0.6526], ["O", 0.4735, 0.8966, 0.8279], ["Hf", 0.4683, 0.3302, 0.8451], ["O", 0.342, 0.6753, 0.8013], ["Hf", 0.5803, 0.4244, 0.6979], ["O", 0.6925, 0.0344, 0.4474], ["O", 0.6366, 0.7352, 0.3745], ["O", 0.5378, 0.277, 0.5675], ["O", 0.9354, 0.8591, 0.3476], ["O", 0.7918, 0.992, 0.3144], ["O", 0.4886, 0.7902, 0.5629], ["Hf", 0.8228, 0.7901, 0.6968], ["Hf", 0.558, 0.8227, 0.7841], ["O", 0.7011, 0.8557, 0.4967], ["Hf", 0.533, 0.8733, 0.4822], ["Hf", 0.8468, 0.0591, 0.5011], ["O", 0.398, 0.4077, 0.7089], ["Hf", 0.2811, 0.9079, 0.4425], ["O", 0.8689, 0.5994, 0.8001], ["O", 0.4565, 0.9292, 0.4206], ["O", 0.6634, 0.1242, 0.6468], ["O", 0.4784, 0.4964, 0.8147], ["O", 0.9304, 0.7077, 0.6819], ["Hf", 0.7718, 0.8267, 0.3211], ["O", 0.9502, 0.8877, 0.6228], ["O", 0.0384, 0.5009, 0.3345], ["Hf", 0.8414, 0.335, 0.4697], ["O", 0.4874, 0.6797, 0.7249], ["Hf", 0.625, 0.1754, 0.5669], ["Hf", 0.2748, 0.8047, 0.8009], ["Hf", 0.7885, 0.8078, 0.5638], ["Hf", 0.1461, 0.5851, 0.6642], ["O", 0.3161, 0.9779, 0.8505], ["O", 0.7614, 0.4358, 0.6931], ["O", 0.1844, 0.3703, 0.7848], ["O", 0.6806, 0.6194, 0.7267], ["Hf", 0.0797, 0.8888, 0.5539], ["Hf", 0.5777, 0.4409, 0.5285], ["Hf", 0.2199, 0.0714, 0.8387], ["O", 0.1669, 0.8276, 0.6101], ["O", 0.776, 0.261, 0.3946], ["O", 0.1408, 0.2294, 0.6769], ["O", 0.5218, 0.0003, 0.5328], ["O", 0.7402, 0.9816, 0.7952], ["Hf", 0.1197, 0.8417, 0.6913], ["O", 0.1268, 0.1077, 0.7736], ["Hf", 0.8297, 0.5361, 0.6217], ["O", 0.9874, 0.5259, 0.6224], ["O", 0.5447, 0.2286, 0.865], ["Hf", 0.2835, 0.1961, 0.7112], ["O", 0.4239, 0.0626, 0.609], ["O", 0.2528, 0.6661, 0.5969], ["O", 0.7058, 0.7114, 0.2564], ["O", 0.6437, 0.4922, 0.6173], ["O", 0.6179, 0.4867, 0.8851], ["O", 0.9621, 0.5243, 0.4441], ["O", 0.0344, 0.948, 0.8582], ["Hf", 0.9017, 0.6329, 0.4784], ["O", 0.4233, 0.5844, 0.6114], ["O", 0.0667, 0.8088, 0.4745], ["O", 0.1991, 0.7645, 0.3919], ["O", 0.6581, 0.6367, 0.5344], ["O", 0.6453, 0.0823, 0.3381], ["O", 0.8579, 0.816, 0.7815], ["Hf", 0.9441, 0.0121, 0.7982], ["Hf", 0.8392, 0.4387, 0.7683], ["O", 0.2718, 0.9762, 0.5244], ["O", 0.516, 0.4961, 0.4559], ["Hf", 0.0669, 0.3285, 0.7229], ["O", 0.8373, 0.3294, 0.8277], ["O", 0.8286, 0.702, 0.8809], ["Hf", 0.9952, 0.0794, 0.6228], ["O", 0.6407, 0.1253, 0.7563], ["O", 0.4624, 0.6762, 0.4659], ["O", 0.3664, 0.1933, 0.7854], ["O", 0.1263, 0.7237, 0.8521], ["O", 0.2107, 0.3011, 0.4394], ["O", 0.002, 0.4065, 0.5254], ["O", 0.6918, 0.7682, 0.6375], ["O", 0.3806, 0.3483, 0.3701], ["Hf", 0.6371, 0.6827, 0.4521], ["O", 0.0159, 0.1876, 0.5504], ["Hf", 0.8342, 0.1271, 0.3713], ["O", 0.9035, 0.6926, 0.5604], ["O", 0.1731, 0.0251, 0.4198], ["H", 0.6029, 0.0002, 0.3212], ["H", 0.6313, 0.6306, 0.2609], ["H", 0.0044, 0.2253, 0.2942], ["H", 0.0147, 0.4156, 0.3232], ["H", 0.8171, 0.7632, 0.9013], ["H", 0.6501, 0.1706, 0.8982], ["H", 0.6803, 0.4776, 0.9057], ["H", 0.5594, 0.6824, 0.865]]}, "structure_after_r2scan": {"lattice_angstrom": [[12.271, 0.0, 0.0], [-6.135, 10.627, 0.0], [0.0, 0.0, 24.005]], "sites_fractional": [["Mo", 0.2501, 0.7117, 0.0779], ["Te", 0.9167, 0.3756, 0.0034], ["Te", 0.9182, 0.3753, 0.1551], ["Mo", 0.417, 0.0415, 0.0786], ["Te", 0.082, 0.7089, 0.0032], ["Te", 0.0852, 0.7102, 0.1546], ["Mo", 0.2491, 0.2102, 0.0787], ["Te", 0.9164, 0.8775, 0.0042], ["Te", 0.9164, 0.8771, 0.1541], ["Mo", 0.4168, 0.5424, 0.0775], ["Te", 0.0841, 0.2095, 0.0026], ["Te", 0.0836, 0.2099, 0.1543], ["Mo", 0.5809, 0.8758, 0.077], ["Te", 0.2486, 0.5424, 0.0034], ["Te", 0.25, 0.5433, 0.1523], ["Mo", 0.5802, 0.3735, 0.08], ["Te", 0.2483, 0.0413, 0.0044], ["Te", 0.2492, 0.042, 0.153], ["Mo", 0.7492, 0.7125, 0.079], ["Te", 0.4162, 0.3746, 0.0039], ["Te", 0.4149, 0.377, 0.1542], ["Mo", 0.9193, 0.0444, 0.0788], ["Te", 0.5831, 0.7096, 0.0024], ["Te", 0.5797, 0.7101, 0.1522], ["Mo", 0.751, 0.212, 0.0796], ["Te", 0.4156, 0.8769, 0.0018], ["Te", 0.4168, 0.8757, 0.1534], ["Mo", 0.9212, 0.5422, 0.0798], ["Te", 0.5837, 0.2103, 0.0052], ["Te", 0.5822, 0.2078, 0.1547], ["Mo", 0.0807, 0.8734, 0.079], ["Te", 0.7517, 0.5419, 0.0079], ["Te", 0.7509, 0.5432, 0.1527], ["Mo", 0.0816, 0.3739, 0.0785], ["Te", 0.7524, 0.0454, 0.0045], ["Te", 0.749, 0.0417, 0.1529], ["Hf", 0.3368, 0.8686, 0.5788], ["Hf", 0.4876, 0.0713, 0.8221], ["O", 0.4005, 0.1062, 0.413], ["O", 0.6329, 0.2255, 0.4825], ["Hf", 0.9707, 0.9102, 0.4265], ["Hf", 0.6793, 0.5998, 0.8133], ["Hf", 0.7989, 0.1503, 0.8381], ["O", 0.0884, 0.3972, 0.6328], ["Hf", 0.5058, 0.7579, 0.6474], ["O", 0.98, 0.4447, 0.7285], ["Hf", 0.2706, 0.4067, 0.6337], ["Hf", 0.7492, 0.0743, 0.7084], ["O", 0.8751, 0.9838, 0.7045], ["O", 0.2341, 0.5066, 0.7003], ["O", 0.9301, 0.9183, 0.5129], ["O", 0.7647, 0.357, 0.587], ["O", 0.3041, 0.7823, 0.4997], ["O", 0.8905, 0.0196, 0.4237], ["Hf", 0.3389, 0.5178, 0.771], ["O", 0.6237, 0.4121, 0.7814], ["O", 0.4691, 0.228, 0.6934], ["O", 0.8999, 0.1839, 0.7633], ["Hf", 0.4805, 0.0643, 0.6879], ["Hf", 0.0933, 0.3275, 0.4961], ["O", 0.3699, 0.9671, 0.7501], ["O", 0.37, 0.2591, 0.4995], ["O", 0.2053, 0.0249, 0.6806], ["O", 0.6312, 0.0877, 0.8806], ["Hf", 0.334, 0.4691, 0.411], ["O", 0.9231, 0.2311, 0.451], ["O", 0.1109, 0.8671, 0.7743], ["O", 0.3244, 0.2768, 0.6213], ["O", 0.8065, 0.9833, 0.5832], ["Hf", 0.3278, 0.1525, 0.5699], ["O", 0.1309, 0.0657, 0.5786], ["O", 0.1977, 0.5128, 0.4647], ["O", 0.728, 0.4688, 0.4976], ["Hf", 0.3044, 0.2036, 0.4224], ["O", 0.1762, 0.7252, 0.7188], ["O", 0.8098, 0.7148, 0.4417], ["Hf", 0.9108, 0.3238, 0.598], ["Hf", 0.1372, 0.5829, 0.395], ["Hf", 0.3196, 0.6121, 0.536], ["Hf", 0.9846, 0.7657, 0.8344], ["O", 0.2906, 0.2172, 0.8853], ["O", 0.2733, 0.553, 0.3633], ["O", 0.9197, 0.1041, 0.8637], ["O", 0.7821, 0.1823, 0.5408], ["O", 0.612, 0.8973, 0.7056], ["O", 0.2449, 0.4189, 0.5496], ["O", 0.9649, 0.2499, 0.3283], ["Hf", 0.5729, 0.1152, 0.4139], ["O", 0.8965, 0.1876, 0.6555], ["O", 0.6106, 0.7302, 0.8359], ["O", 0.42, 0.8724, 0.6529], ["O", 0.459, 0.8915, 0.8271], ["Hf", 0.4551, 0.3261, 0.8478], ["O", 0.3312, 0.6717, 0.7998], ["Hf", 0.5671, 0.4209, 0.6986], ["O", 0.6777, 0.0297, 0.4484], ["O", 0.6281, 0.7324, 0.3752], ["O", 0.5237, 0.272, 0.5676], ["O", 0.9241, 0.8535, 0.3503], ["O", 0.7828, 0.9885, 0.3153], ["O", 0.4724, 0.7852, 0.5631], ["Hf", 0.8088, 0.7851, 0.6972], ["Hf", 0.542, 0.8168, 0.7836], ["O", 0.686, 0.8502, 0.4976], ["Hf", 0.5175, 0.8684, 0.4824], ["Hf", 0.8313, 0.0552, 0.5022], ["O", 0.384, 0.4041, 0.7083], ["Hf", 0.2664, 0.9058, 0.4427], ["O", 0.8554, 0.5954, 0.8007], ["O", 0.442, 0.9264, 0.4218], ["O", 0.6495, 0.1198, 0.6472], ["O", 0.4668, 0.4898, 0.8128], ["O", 0.9182, 0.7048, 0.6825], ["Hf", 0.7638, 0.8231, 0.3213], ["O", 0.9349, 0.8827, 0.623], ["O", 0.0234, 0.498, 0.3352], ["Hf", 0.8259, 0.3322, 0.4704], ["O", 0.4733, 0.6739, 0.7237], ["Hf", 0.6101, 0.17, 0.5676], ["Hf", 0.2611, 0.8008, 0.8011], ["Hf", 0.7743, 0.8022, 0.5639], ["Hf", 0.1307, 0.5793, 0.6651], ["O", 0.3031, 0.9743, 0.8499], ["O", 0.7479, 0.4329, 0.6931], ["O", 0.1719, 0.3653, 0.7851], ["O", 0.6672, 0.6154, 0.7275], ["Hf", 0.0655, 0.8847, 0.5552], ["Hf", 0.5643, 0.4356, 0.5283], ["Hf", 0.2074, 0.0684, 0.8384], ["O", 0.1528, 0.8227, 0.6107], ["O", 0.7625, 0.2569, 0.3956], ["O", 0.1265, 0.2257, 0.677], ["O", 0.5076, 0.995, 0.5334], ["O", 0.7257, 0.9791, 0.7951], ["Hf", 0.1077, 0.8381, 0.6921], ["O", 0.1134, 0.1036, 0.773], ["Hf", 0.8154, 0.5302, 0.6219], ["O", 0.9729, 0.5209, 0.6226], ["O", 0.5303, 0.2234, 0.8654], ["Hf", 0.2695, 0.193, 0.7119], ["O", 0.4095, 0.0585, 0.6096], ["O", 0.2366, 0.6607, 0.5972], ["O", 0.7239, 0.7157, 0.2559], ["O", 0.6292, 0.4866, 0.6173], ["O", 0.6062, 0.4859, 0.8859], ["O", 0.9511, 0.5212, 0.4447], ["O", 0.0225, 0.9447, 0.8576], ["Hf", 0.8899, 0.63, 0.479], ["O", 0.4068, 0.5801, 0.6113], ["O", 0.0538, 0.8053, 0.4755], ["O", 0.1854, 0.7615, 0.3929], ["O", 0.6449, 0.6307, 0.5343], ["O", 0.6341, 0.0776, 0.3389], ["O", 0.848, 0.8135, 0.7806], ["Hf", 0.9314, 0.0083, 0.7984], ["Hf", 0.8201, 0.4325, 0.7698], ["O", 0.2582, 0.9726, 0.5251], ["O", 0.5023, 0.4912, 0.4558], ["Hf", 0.0521, 0.3239, 0.7238], ["O", 0.8223, 0.3222, 0.8273], ["O", 0.8155, 0.702, 0.8804], ["Hf", 0.9801, 0.0748, 0.6239], ["O", 0.624, 0.121, 0.7556], ["O", 0.4473, 0.6707, 0.466], ["O", 0.3539, 0.1927, 0.7858], ["O", 0.1124, 0.7183, 0.8511], ["O", 0.1964, 0.2955, 0.4407], ["O", 0.9865, 0.4014, 0.5261], ["O", 0.6775, 0.7628, 0.6372], ["O", 0.3647, 0.3443, 0.3701], ["Hf", 0.6226, 0.678, 0.4523], ["O", 0.0015, 0.1838, 0.5513], ["Hf", 0.8213, 0.1219, 0.3718], ["O", 0.8901, 0.688, 0.5607], ["O", 0.1594, 0.0214, 0.4215], ["H", 0.5921, 0.9988, 0.3191], ["H", 0.7374, 0.646, 0.2488], ["H", 0.9936, 0.2284, 0.295], ["H", 0.9972, 0.4119, 0.3239], ["H", 0.8062, 0.7627, 0.9024], ["H", 0.6334, 0.1553, 0.9029], ["H", 0.668, 0.4899, 0.9122], ["H", 0.564, 0.6989, 0.8705]]}, "definitions": "The barrier for holes is the channel's valence edge less the insulator's, and that for electrons is the insulator's conduction edge less the channel's. By our own rule, the glass's valence edge passes over one filled level for every 20 anions, which in oxides usually puts it 0.2 to 0.7 eV under the highest, and with nitrogen can put it further. Its conduction edge passes over up to as many empty levels that are spread over fewer than ten atoms.", "run_times": ["r²SCAN and HSE06 on the channel in our DFT code, 2 runs (3 to 12 atoms): 17 to 235 s each on 16 vCPUs (AMD EPYC, Intel Xeon).", "melt, quench and vibrations of the glass with PET-MAD, 6 runs (99 atoms): 858 to 1,550 s each on 4 vCPUs (AMD EPYC, Intel Xeon).", "r²SCAN relaxation of the glass in our DFT code, 6 runs (99 atoms): 121 to 575 s each on 16 vCPUs (AMD EPYC, Intel Xeon).", "levels of the glass in our DFT code, once with HSE06 and twice with dielectric-dependent PBE0, 6 runs (99 atoms): 457 to 883 s each on 16 vCPUs (AMD EPYC, Intel Xeon).", "melt and quench of the film with PET-MAD, 16 runs (147 atoms): 1,958 to 2,576 s each on 4 vCPUs (AMD EPYC).", "relaxation of the sheet on the film with PET-MAD and D3, 16 runs (183 atoms): 486 to 861 s each on 4 vCPUs (AMD EPYC).", "r²SCAN+rVV10 relaxation of the stack in our DFT code, 16 runs (183 atoms): 149 to 481 s each on 16 vCPUs (AMD EPYC, Intel Xeon)."]}